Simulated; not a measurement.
{"formula": "Ag2MnCr2S6", "space_group": "C2/m", "property": "magnetic ordering temperature, exchange couplings and magnons", "method": {"name": "r²SCAN fit to collinear orders' energies, with a classical Monte Carlo", "program": "The DFT code and UppASD 6.0.2", "known_error": "On insulators in our tests, it came within a quarter of the measured ordering temperature for 8 of 17, and was mostly too high."}, "notes": ["These values belong to the calculated collinear order, which may well not be the real one, and another order would have others.", "The couplings are from the energies of collinear orders, with the relaxed crystal held. 22 runs were made, in cells of up to 22 atoms. The k-meshes have 40 to 84 points.", "The model leaves out anisotropy, which can hold a collinear order against a small gain.", "The Curie–Weiss temperature is much rougher than an ordering temperature, and can have the wrong sign where couplings compete.", "A coupling's neighbours are the number of such pairs that an atom of its first site has, on average.", "With the same couplings, quantum spins S would have mean-field and Curie–Weiss temperatures (S + 1)/S times as large as these classical ones.", "For Cr, Mn, Fe and Ni, r²SCAN's couplings are about 1.2 to 2.2 times too strong (judging by Alaei et al., arXiv:2504.15764). Classical spins order too low, which partly hides that in the temperature.", "The remaining notes are on the crystal's structure and ground state.", "A non-collinear magnetic order, of which none was calculated, may be lower.", "r²SCAN can choose the wrong magnetic order, or give one to a crystal that really has none."], "caution": "Some of these results are doubtful; see the notes after them.", "structure": {"cell": {"a": 6.039, "b": 10.418, "c": 7.238, "beta": 98.15}, "sites": [["Ag", "4g", 0, 0.1524, 0], ["Mn", "2c", 0, 0, 0.5], ["Cr", "4h", 0, 0.3385, 0.5], ["S", "4i", 0.356, 0, 0.6825], ["S", "8j", 0.1337, 0.165, 0.3228]], "relaxed_in": "r²SCAN", "starting_structure": "a calculated one from the Alexandria database"}, "values": {"neel_temperature_K": null, "mean_field_temperature_K": null, "curie_weiss_temperature_K": 145, "model_keeps_the_order": false, "magnon_bandwidth_meV": null, "mean_spins_with_what_they_induce_μB": {"Mn": 3.0, "Cr": 3.0}, "chief_couplings": [{"pair": "Cr–Cr", "distance_Å": 3.36, "neighbours": 1, "J_meV": -2.1}, {"pair": "Cr–Cr", "distance_Å": 3.54, "neighbours": 2, "J_meV": 4.1}, {"pair": "Cr–Cr", "distance_Å": 6.02, "neighbours": 4, "J_meV": 0.45}, {"pair": "Cr–Cr", "distance_Å": 6.91, "neighbours": 2, "J_meV": -6.5}, {"pair": "Mn–Cr", "distance_Å": 3.46, "neighbours": 4, "J_meV": 13.1}, {"pair": "Mn–Cr", "distance_Å": 3.53, "neighbours": 2, "J_meV": 10.5}, {"pair": "Mn–Cr", "distance_Å": 6.89, "neighbours": 2, "J_meV": -6.8}, {"pair": "Mn–Mn", "distance_Å": 6.02, "neighbours": 4, "J_meV": 0.8}]}, "ground_state": {"method": "r²SCAN", "program": "dft", "energy_above_hull_meV_per_atom": 35, "magnetic_order": "antiferromagnetic"}, "notes_on_the_results": {"notes": ["They are fitted to E = −Σ J e·e over pairs of unit vectors, so a positive J favours parallel spins. There are 12 couplings, out to 7.2 Å, which take in those of longer bonds. Of the couplings, 4 are too small to tell from none, and taken as none. The fit has no separate term for 2 bonds within that reach. The fit misses the energies by 0.50 meV per spin, where those energies span 44 meV per spin. So large a misfit could hide weak couplings that matter, so the results are rough.", "All of one atom's couplings add up to: Mn +63.2, Cr +24.8 meV.", "Cooled in UppASD, the model ends in a spiral or canted state, 5.1 meV per spin below this order. That gain is 21.3% of the cooled state's energy. In that state the Mn–Cr pairs at 3.46 Å that are parallel in this order have a mean cosine of +0.61, and the Mn–Cr pairs at 6.89 Å that are parallel in this order have a mean cosine of −0.68.", "In a classical Monte Carlo (UppASD) the cooled state orders at 74 K, against 187 K in mean field. Since that state isn't the collinear order that was calculated, neither of its temperatures is given as a value. In one direction its order has next to no stiffness, since its layers or chains are hardly coupled or since couplings cancel, and a lone layer or chain of such spins never quite orders. So the Monte Carlo's figure is only an estimate: the temperature at which the order spreads across the finite sample that was simulated, or across one of its layers. Whether and where the real crystal orders would depend on its anisotropy and on quantum fluctuations, which are left out.", "The remaining notes are on the crystal's structure and ground state.", "Without a U, the gap in r²SCAN of a compound with moments on an open d shell can be several times too narrow."]}, "run_times": {"this_property": ["r²SCAN single point, 19 runs (22 atoms, spin-polarised): from 14 s (45 k-points) to 64 s (60 k-points) on 16 vCPUs, summing to 8.1 min.", "r²SCAN single point, 3 runs (11 atoms, 84 k-points, spin-polarised): 24 to 42 s each on 4 vCPUs (AMD EPYC), summing to 92 s.", "UppASD, classical Heisenberg Monte Carlo temperature scan with the model's ground state (6 spins and 38 couplings per cell, supercells of some thousands of spins): 70 s on 16 vCPUs (AMD EPYC).", "Together these used 2.6 vCPU-hours."]}}